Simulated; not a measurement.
{"material": "amorphous Ge₄₈Se₂₇Te₂₅", "family": "infrared chalcogenide glasses", "design": {"base": "Ge", "second": "Se", "second_percent": 27, "third": "Te", "third_percent": 25, "fourth": null, "fourth_percent": 0}, "nominal_atomic_percent": {"Ge": 48.0, "Se": 27.0, "Te": 25.0}, "method": "One cell of this glass, which learned potentials quenched from the melt and DFT then relaxed. One cell's values scatter about the glass's. The melts were cooled under a load, which was chosen to bring six trial glasses near their measured densities. So fast a quench leaves more disorder than a real glass has, and the composition may really crystallise or unmix. VASP then calculated the cells in r²SCAN+rVV10 at one k-point, without spin. A cell counts as relaxed if no force is over 0.15 eV/Å. A learned potential proposes how the ions follow a strain or a field, and directions in which it slides are pinned. That can leave one cell's modulus a fifth too high. The moduli are Voigt's averages, an upper bound. Neighbours are counted within 0.4 Å of the sum of their covalent radii but not across four-membered rings, and their means are over the atoms. The mean bond length averages each kind of bond's median. The formation energy is from the elements' crystals and molecules, whose runs had their own cutoff and k-meshes, with no correction. The electrons' responses are plain r²SCAN's. The spectrum is of independent electrons on a finer mesh, with the empty bands raised by HSE06's shift. Tauc's line is fitted where α is 100,000 to 400,000 per cm. The index is at 1550 nm, from that spectrum alone. The index leaves out the defects' absorption, below the Tauc gap or under 0.25 eV in r²SCAN. A nearly gapless cell's index can be a fifth from the others'.", "check_against_measurements": {"summary": "Against measurements on chalcogenide films and glasses, this method's mean error, and its root-mean-square error in a change, were: density 3% low and 4% (32 cases, and 1 with no value); Young's modulus 14% low and 20% (32 cases); index 7% high and 11% (18 cases); dielectric constant κ 4% high and 24% (8 cases, and 2 with no value); Tauc gap 22% low and 29% (27 cases). Over amorphous materials of all sorts, they were 1% high and 2% for 50 bond lengths, and 1% high and 13% for 53 coordination numbers. Between like materials the Tauc gap did no better than predicting no change. There were too few cases to judge dielectric constant κ. No formation energy or thermal conductivity was compared.", "properties": {"density": {"bar": "met", "least_change_taken_as_resolved": "10%"}, "Young's modulus": {"bar": "missed, with an error in a change of 20%, against a bar of 13% and 44% for predicting no change", "least_change_taken_as_resolved": "22%"}, "refractive index": {"bar": "missed, with an error in a change of 11%, against a bar of 3.5% and 22% for predicting no change", "least_change_taken_as_resolved": "13%"}, "mean bond length": {"bar": "missed, with an error in a change of 2.7% among films, against a bar of 2% and 22% for predicting no change", "least_change_taken_as_resolved": "4%"}, "mean coordination number": {"bar": "missed, with an error in a change of 13% (15% among films), against a bar of 10% and 69% for predicting no change", "least_change_taken_as_resolved": "17%"}}, "failed": {"Tauc gap, between like materials": "an error in a change of 29%, against a bar of 9% and 24% for predicting no change"}}, "atoms_in_the_cell": {"Ge": 48, "Se": 27, "Te": 25}, "density_g_per_cm3": 5.24, "youngs_modulus_gpa": 32.982, "mean_coordination": 2.96, "mean_bond_length_angstrom": 2.567, "formation_energy_ev_per_atom": -0.04, "static_dielectric_constant": 23.988, "refractive_index": 4.19, "tauc_gap_ev": 0.69, "bulk_modulus_gpa": 24.131, "shear_modulus_gpa": 12.962, "electronic_dielectric_constant": 14.301, "hse06_gap_between_levels_at_gamma_ev": 0.728, "failures": [], "structure_from_the_learned_potential": {"cubic_cell_side_angstrom": 14.123, "positions_angstrom": {"Ge": [[7.952, 11.697, 3.576], [10.519, 9.787, 5.262], [6.05, 7.017, 1.208], [2.471, 8.943, 7.257], [12.796, 8.7, 2.222], [8.811, 5.07, 9.498], [5.43, 5.287, 7.24], [5.165, 2.75, 5.202], [3.267, 5.712, 0.417], [10.102, 9.492, 9.951], [8.691, 2.548, 9.804], [11.32, 4.569, 14.123], [9.635, 9.555, 0.967], [2.046, 0.373, 10.208], [9.165, 12.417, 7.175], [2.012, 0.0, 0.683], [13.272, 0.354, 5.792], [11.113, 0.675, 2.84], [10.684, 13.519, 10.88], [3.192, 10.264, 0.34], [5.454, 7.647, 9.774], [0.202, 7.411, 13.566], [1.756, 13.017, 2.957], [8.96, 0.566, 5.997], [7.256, 2.305, 6.643], [3.291, 2.104, 0.23], [5.973, 7.67, 6.393], [12.337, 9.618, 11.126], [4.452, 12.189, 5.294], [7.697, 2.706, 1.142], [12.613, 7.143, 7.848], [13.691, 4.111, 3.133], [9.18, 11.828, 9.698], [3.143, 12.935, 8.369], [0.68, 3.985, 8.735], [0.15, 2.604, 13.462], [13.412, 6.826, 5.518], [1.314, 3.78, 6.303], [13.477, 5.207, 10.936], [7.016, 9.748, 12.128], [8.407, 2.022, 12.194], [6.376, 13.551, 13.844], [5.5, 1.363, 1.136], [7.184, 9.272, 0.487], [6.876, 5.864, 3.331], [0.461, 10.411, 7.823], [13.19, 10.93, 0.787], [0.915, 12.639, 11.546]], "Se": [[7.845, 10.83, 5.814], [6.106, 1.43, 12.284], [4.842, 8.848, 11.72], [10.098, 11.236, 2.665], [6.72, 8.99, 8.281], [3.482, 2.845, 6.946], [0.523, 2.227, 4.621], [3.776, 7.519, 1.895], [7.107, 11.828, 10.925], [12.325, 2.589, 1.7], [4.848, 5.023, 4.381], [11.369, 11.783, 6.512], [12.322, 4.876, 8.641], [7.688, 7.697, 4.645], [13.282, 9.066, 4.61], [0.241, 6.923, 1.752], [1.812, 10.674, 2.341], [8.655, 8.177, 11.368], [1.541, 6.013, 5.255], [5.353, 12.708, 7.506], [5.459, 5.314, 13.739], [11.015, 10.674, 13.448], [11.011, 1.66, 5.204], [2.588, 10.681, 9.254], [13.939, 8.357, 9.401], [1.901, 6.062, 12.591], [2.424, 3.867, 1.629]], "Te": [[13.221, 13.029, 3.398], [8.408, 4.642, 6.845], [9.276, 0.717, 0.19], [12.086, 3.069, 11.918], [4.189, 1.034, 3.52], [10.601, 1.142, 8.768], [11.675, 5.198, 4.641], [11.974, 6.977, 12.458], [13.812, 14.032, 13.495], [1.895, 12.837, 6.05], [8.592, 3.845, 3.318], [12.865, 12.171, 9.94], [3.615, 12.744, 13.237], [10.146, 8.031, 7.71], [0.82, 9.881, 12.906], [6.148, 5.152, 10.103], [4.12, 9.259, 5.297], [7.851, 0.125, 3.628], [0.063, 1.39, 8.822], [10.496, 7.385, 2.086], [8.6, 4.436, 13.362], [2.585, 2.593, 11.77], [3.237, 6.811, 8.62], [5.928, 10.88, 2.112], [6.417, 1.537, 8.972]]}}, "structure_relaxed_by_dft": {"cubic_cell_side_angstrom": 14.08, "positions_angstrom": {"Ge": [[7.905, 11.546, 3.538], [10.514, 9.766, 5.317], [6.111, 7.03, 1.148], [2.329, 8.889, 7.235], [12.915, 8.711, 2.287], [8.82, 5.044, 9.459], [5.299, 5.323, 7.224], [5.179, 2.846, 5.153], [3.263, 5.734, 0.392], [10.071, 9.481, 9.975], [8.681, 2.519, 9.639], [11.088, 4.498, 14.026], [9.691, 9.585, 0.824], [2.035, 0.314, 10.264], [9.127, 12.453, 7.125], [2.083, 14.066, 0.741], [13.141, 0.38, 5.876], [11.247, 0.498, 2.673], [10.484, 13.588, 10.754], [3.239, 10.181, 0.158], [5.426, 7.635, 9.721], [0.197, 7.382, 13.545], [1.964, 12.989, 3.084], [8.86, 0.515, 5.787], [7.293, 2.33, 6.517], [3.261, 2.114, 0.134], [5.964, 7.683, 6.345], [12.097, 9.734, 11.491], [4.169, 12.216, 5.247], [7.622, 2.845, 0.959], [12.673, 7.1, 7.94], [13.743, 4.129, 3.238], [9.089, 11.769, 9.626], [3.162, 12.812, 8.476], [0.766, 4.014, 8.785], [14.023, 2.584, 13.587], [13.422, 6.842, 5.589], [1.361, 3.777, 6.338], [13.398, 4.959, 10.987], [6.972, 9.683, 12.074], [8.4, 1.903, 12.029], [6.409, 13.49, 13.81], [5.476, 1.408, 1.057], [7.241, 9.258, 0.437], [6.903, 5.933, 3.266], [0.32, 10.318, 8.069], [13.598, 10.985, 1.058], [0.873, 12.603, 11.617]], "Se": [[7.905, 10.747, 5.819], [6.094, 1.313, 12.161], [4.801, 8.749, 11.732], [10.063, 11.193, 2.618], [6.688, 9.017, 8.257], [3.519, 2.815, 6.933], [0.513, 2.205, 4.694], [3.839, 7.535, 1.86], [7.049, 11.785, 10.955], [12.444, 2.534, 1.768], [4.85, 5.086, 4.235], [11.364, 11.811, 6.524], [12.336, 4.796, 8.629], [7.694, 7.754, 4.601], [13.351, 9.082, 4.683], [0.334, 6.855, 1.778], [1.8, 10.628, 2.224], [8.588, 8.119, 11.32], [1.568, 5.992, 5.233], [5.268, 12.615, 7.421], [5.46, 5.211, 13.762], [10.717, 10.991, 13.268], [10.905, 1.576, 4.954], [2.544, 10.56, 9.359], [13.928, 8.224, 9.588], [2.032, 6.234, 12.492], [2.269, 3.886, 1.488]], "Te": [[13.329, 12.893, 3.498], [8.505, 4.629, 6.783], [9.275, 0.816, 0.173], [11.887, 2.869, 11.905], [4.126, 1.236, 3.45], [10.623, 1.123, 8.597], [11.66, 5.259, 4.643], [11.899, 6.774, 12.466], [13.754, 13.94, 13.603], [1.68, 12.74, 6.315], [8.608, 3.941, 3.132], [12.742, 12.116, 10.106], [3.658, 12.73, 13.148], [10.203, 8.032, 7.723], [0.792, 9.878, 12.791], [6.12, 5.112, 9.973], [4.025, 9.255, 5.283], [7.497, 14.057, 3.625], [0.134, 1.392, 8.799], [10.602, 7.422, 1.992], [8.518, 4.483, 13.004], [2.51, 2.544, 11.65], [3.187, 6.772, 8.638], [5.854, 10.718, 2.093], [6.421, 1.483, 8.81]]}}, "run_times": ["melt and quench on a learned NEP in LAMMPS, and an anneal on PET-MAD-S 1.6, 6 runs (100 atoms): 1,049 to 1,143 s each on 4 vCPUs (AMD EPYC).", "r²SCAN+rVV10 relaxation in VASP, 6 runs (100 atoms): 428 to 808 s each on 16 vCPUs (AMD EPYC, Intel Xeon).", "r²SCAN response to a field in VASP, 4 runs (100 atoms): 1,419 to 2,614 s each on 16 vCPUs (AMD EPYC, Intel Xeon).", "r²SCAN+rVV10 force constants in VASP, 4 runs (100 atoms): 515 to 632 s each on 16 vCPUs (AMD EPYC, Intel Xeon).", "r²SCAN+rVV10 elastic constants in VASP, 6 runs (100 atoms): 758 to 1,431 s each on 16 vCPUs (AMD EPYC, Intel Xeon).", "HSE06 levels in VASP, 4 runs (100 atoms): 149 to 218 s each on 16 vCPUs (AMD EPYC, Intel Xeon).", "r²SCAN optical spectrum in VASP, 4 runs (100 atoms): 401 to 683 s each on 16 vCPUs (AMD EPYC, Intel Xeon)."]}